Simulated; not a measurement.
{"material": "amorphous Si₂₀Te₈₀", "family": "selector and phase-change alloys", "design": {"base": "Te", "second": "Si", "second_percent": 20, "third": null, "third_percent": 0, "fourth": null, "fourth_percent": 0}, "nominal_atomic_percent": {"Si": 20.0, "Te": 80.0}, "method": "One cell of this glass, which learned potentials quenched from the melt and DFT then relaxed. One cell's values scatter about the glass's. The melts were cooled under a load, which was chosen to bring six trial glasses near their measured densities. So fast a quench leaves more disorder than a real glass has, and the composition may really crystallise or unmix. VASP then calculated the cells in r²SCAN+rVV10 at one k-point, without spin. A cell counts as relaxed if no force is over 0.15 eV/Å. A learned potential proposes how the ions follow a strain or a field, and directions in which it slides are pinned. That can leave one cell's modulus a fifth too high. The moduli are Voigt's averages, an upper bound. Neighbours are counted within 0.4 Å of the sum of their covalent radii but not across four-membered rings, and their means are over the atoms. The mean bond length averages each kind of bond's median. The formation energy is from the elements' crystals and molecules, whose runs had their own cutoff and k-meshes, with no correction. The electrons' responses are plain r²SCAN's. The spectrum is of independent electrons on a finer mesh, with the empty bands raised by HSE06's shift. Tauc's line is fitted where α is 100,000 to 400,000 per cm. The index is at 1550 nm, from that spectrum alone. The index leaves out the defects' absorption, below the Tauc gap or under 0.25 eV in r²SCAN. A nearly gapless cell's index can be a fifth from the others'.", "check_against_measurements": {"summary": "Against measurements on chalcogenide films and glasses, this method's mean error, and its root-mean-square error in a change, were: density 3% low and 4% (32 cases, and 1 with no value); Young's modulus 14% low and 20% (32 cases); index 7% high and 11% (18 cases); dielectric constant κ 4% high and 24% (8 cases, and 2 with no value); Tauc gap 22% low and 29% (27 cases). Over amorphous materials of all sorts, they were 1% high and 2% for 50 bond lengths, and 1% high and 13% for 53 coordination numbers. Between like materials the Tauc gap did no better than predicting no change. There were too few cases to judge dielectric constant κ. No formation energy or thermal conductivity was compared.", "properties": {"density": {"bar": "met", "least_change_taken_as_resolved": "10%"}, "Young's modulus": {"bar": "missed, with an error in a change of 20%, against a bar of 13% and 44% for predicting no change", "least_change_taken_as_resolved": "22%"}, "refractive index": {"bar": "missed, with an error in a change of 11%, against a bar of 3.5% and 22% for predicting no change", "least_change_taken_as_resolved": "13%"}, "mean bond length": {"bar": "missed, with an error in a change of 2.7% among films, against a bar of 2% and 22% for predicting no change", "least_change_taken_as_resolved": "4%"}, "mean coordination number": {"bar": "missed, with an error in a change of 13% (15% among films), against a bar of 10% and 69% for predicting no change", "least_change_taken_as_resolved": "17%"}}, "failed": {"Tauc gap, between like materials": "an error in a change of 29%, against a bar of 9% and 24% for predicting no change"}}, "atoms_in_the_cell": {"Si": 20, "Te": 80}, "density_g_per_cm3": 4.873, "youngs_modulus_gpa": 16.526, "mean_coordination": 2.5, "mean_bond_length_angstrom": 2.644, "formation_energy_ev_per_atom": 0.055, "bulk_modulus_gpa": 12.902, "shear_modulus_gpa": 6.423, "failures": [], "structure_from_the_learned_potential": {"cubic_cell_side_angstrom": 15.18, "positions_angstrom": {"Si": [[10.052, 11.697, 11.671], [11.284, 13.068, 14.855], [13.405, 7.912, 6.641], [13.896, 4.136, 8.426], [6.134, 6.713, 10.642], [11.688, 8.463, 10.056], [2.344, 13.053, 11.905], [0.063, 3.269, 12.242], [5.988, 5.281, 7.172], [5.328, 7.834, 14.393], [1.301, 0.507, 3.896], [3.923, 6.074, 10.403], [10.346, 13.941, 6.7], [8.144, 5.153, 4.113], [4.294, 9.723, 11.281], [1.193, 14.29, 1.162], [8.16, 14.342, 9.709], [9.226, 12.108, 0.178], [11.809, 3.947, 11.498], [12.91, 5.89, 12.324]], "Te": [[3.801, 11.906, 10.184], [13.191, 1.868, 11.894], [6.429, 6.746, 5.135], [7.125, 3.047, 3.094], [13.111, 11.342, 15.178], [6.099, 14.692, 8.328], [11.459, 4.238, 9.026], [3.594, 5.799, 7.882], [12.185, 3.662, 0.216], [4.038, 8.98, 7.053], [3.806, 3.967, 11.66], [0.653, 9.414, 1.931], [6.204, 4.332, 0.731], [10.982, 0.558, 5.048], [4.871, 10.189, 13.685], [1.822, 1.98, 13.5], [11.042, 13.896, 12.446], [9.463, 3.665, 12.291], [3.453, 4.616, 3.669], [9.627, 9.815, 6.284], [14.949, 0.407, 14.724], [14.895, 9.54, 7.946], [1.318, 8.516, 14.589], [3.207, 6.495, 14.917], [2.072, 12.085, 0.396], [9.53, 6.265, 2.295], [6.861, 8.194, 1.189], [13.856, 7.237, 10.367], [11.437, 9.487, 1.29], [1.716, 2.187, 7.521], [8.808, 10.458, 13.498], [1.481, 14.883, 10.399], [6.868, 6.342, 13.05], [2.487, 15.162, 6.076], [7.804, 14.892, 12.161], [10.064, 2.013, 14.547], [11.491, 4.316, 2.786], [5.633, 2.868, 6.516], [9.726, 4.518, 5.937], [14.954, 13.795, 3.208], [1.258, 3.965, 2.085], [14.885, 5.265, 13.737], [2.986, 7.263, 3.034], [9.488, 11.027, 2.442], [6.914, 14.706, 4.598], [14.988, 2.593, 3.932], [0.326, 11.729, 12.521], [6.306, 9.073, 9.891], [6.792, 2.305, 14.249], [3.058, 0.544, 2.093], [12.248, 10.731, 10.87], [8.52, 11.856, 9.664], [2.425, 8.004, 11.083], [14.351, 5.558, 6.368], [11.334, 7.349, 13.615], [14.293, 13.572, 6.846], [8.39, 1.895, 5.85], [3.367, 12.075, 4.055], [11.895, 11.957, 6.608], [9.244, 14.859, 2.698], [12.541, 8.67, 4.375], [7.677, 5.451, 9.077], [5.24, 1.967, 9.398], [14.301, 7.205, 2.842], [3.753, 13.723, 13.909], [8.158, 12.725, 6.15], [1.921, 8.318, 5.42], [7.64, 14.019, 0.376], [14.741, 12.918, 9.938], [11.001, 7.774, 7.66], [4.993, 9.701, 2.625], [0.778, 4.302, 10.015], [14.132, 1.793, 7.5], [0.343, 11.254, 5.831], [11.763, 15.042, 1.114], [5.137, 0.59, 12.08], [10.331, 0.151, 8.854], [5.638, 12.485, 2.361], [9.789, 7.476, 11.33], [4.492, 11.735, 6.5]]}}, "structure_relaxed_by_dft": {"cubic_cell_side_angstrom": 15.424, "positions_angstrom": {"Si": [[10.268, 11.839, 11.918], [11.467, 13.336, 15.114], [13.677, 8.002, 6.818], [14.178, 4.184, 8.609], [6.166, 6.752, 10.877], [11.903, 8.666, 10.218], [2.457, 13.323, 11.722], [15.315, 3.398, 12.469], [6.035, 5.188, 7.463], [5.429, 8.188, 14.486], [1.335, 0.494, 3.672], [3.965, 6.047, 10.675], [10.46, 13.965, 6.966], [8.317, 5.053, 4.475], [4.217, 9.793, 11.238], [1.122, 14.472, 0.86], [8.304, 14.528, 10.013], [9.484, 12.222, 0.215], [11.912, 4.12, 11.692], [13.001, 6.077, 12.535]], "Te": [[3.496, 11.837, 9.955], [13.216, 2.02, 12.233], [6.584, 6.65, 5.453], [7.413, 2.962, 3.34], [13.446, 11.798, 0.138], [6.165, 14.802, 8.702], [11.733, 4.251, 9.202], [3.689, 5.929, 8.117], [12.086, 3.889, 0.277], [4.148, 9.099, 7.065], [3.766, 3.988, 12.004], [0.784, 9.719, 1.845], [6.652, 4.496, 1.064], [11.021, 0.262, 5.209], [4.942, 10.466, 13.558], [1.643, 2.042, 13.64], [11.24, 14.065, 12.674], [9.544, 3.826, 12.423], [3.576, 4.789, 3.869], [9.818, 10.01, 6.492], [15.01, 0.456, 14.903], [15.194, 9.569, 8.186], [1.32, 8.577, 14.848], [3.413, 6.789, 15.161], [2.061, 12.271, 15.316], [9.77, 6.434, 2.933], [6.966, 8.803, 1.01], [14.037, 7.386, 10.585], [11.973, 9.712, 1.278], [1.803, 2.432, 7.162], [9.137, 10.531, 13.795], [1.629, 15.23, 10.245], [6.992, 6.575, 13.289], [2.494, 0.073, 5.903], [7.995, 15.198, 12.456], [10.183, 2.006, 14.596], [11.603, 4.326, 2.886], [5.699, 2.771, 6.742], [9.787, 4.252, 6.339], [15.318, 13.905, 3.02], [1.658, 3.955, 2.077], [14.929, 5.38, 14.003], [3.301, 7.435, 3.172], [10.013, 11.206, 2.48], [7.014, 14.593, 4.758], [15.294, 2.575, 3.618], [0.547, 12.136, 12.875], [6.27, 9.07, 9.929], [7.216, 2.414, 14.891], [3.023, 0.496, 1.742], [12.443, 10.999, 10.953], [8.488, 12.014, 10.116], [2.435, 7.984, 11.255], [14.547, 5.641, 6.534], [11.466, 7.684, 13.743], [14.501, 13.705, 7.068], [8.559, 1.694, 6.043], [3.008, 12.449, 4.322], [12.02, 11.959, 6.84], [9.163, 14.792, 2.793], [12.982, 8.793, 4.496], [7.694, 5.356, 9.407], [5.281, 1.88, 9.54], [14.912, 7.479, 3.035], [3.93, 14.189, 13.64], [8.239, 12.762, 6.466], [2.022, 8.465, 5.445], [7.7, 13.961, 0.43], [14.755, 13.762, 9.826], [11.252, 7.918, 7.797], [5.135, 10.042, 2.624], [0.731, 4.353, 10.252], [14.491, 1.919, 7.552], [0.446, 11.32, 6.159], [11.739, 15.374, 1.109], [5.397, 0.874, 12.4], [10.482, 0.002, 9.073], [4.653, 12.844, 2.053], [9.955, 7.663, 11.423], [4.822, 11.792, 6.266]]}}, "run_times": ["melt and quench on a learned NEP in LAMMPS, and an anneal on PET-MAD-S 1.6, 6 runs (100 atoms): 786 to 1,283 s each on 4 vCPUs (AMD EPYC).", "r²SCAN+rVV10 relaxation in VASP, 6 runs (100 atoms): 916 to 1,915 s each on 16 vCPUs (AMD EPYC, Intel Xeon).", "r²SCAN response to a field in VASP, 3 runs (100 atoms): 3,107 to 12,221 s each on 16 vCPUs (AMD EPYC, Intel Xeon).", "r²SCAN+rVV10 elastic constants in VASP, 6 runs (100 atoms): 829 to 1,764 s each on 16 vCPUs (AMD EPYC, Intel Xeon).", "HSE06 levels in VASP, 4 runs (100 atoms): 162 to 229 s each on 16 vCPUs (AMD EPYC, Intel Xeon).", "r²SCAN optical spectrum in VASP, 4 runs (100 atoms): 590 to 1,138 s each on 16 vCPUs (AMD EPYC, Intel Xeon).", "r²SCAN response to a field in VASP, with no result: 156 s on 16 vCPUs (AMD EPYC).", "r²SCAN+rVV10 force constants in VASP (100 atoms): 766 s on 16 vCPUs (AMD EPYC)."]}